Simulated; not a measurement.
{"property": "energy of a planar fault", "host": "SiC", "host_structure": "6H", "fault": "single Shockley stacking fault (4,2) on (0 0 0 1)", "condition": "+2% of biaxial strain", "series": ["The single Shockley stacking fault (4,2) on (0 0 0 1) in 6H-SiC, by biaxial strain"], "definition": "The energy is the excess over the perfect crystal, for each unit of the fault's area. The fault's numbers are Zhdanov's, counted towards the Si face. The strain lies in the fault's plane, and the crystal is free along the normal.", "method": "r²SCAN, with plane waves and PAW, in a periodic cell of 36 atoms with no vacuum, and one fault in its 45 Å. The stacking defines the structure, so none was searched for. The atoms and the cell relaxed along the normal, keeping the threefold symmetry. The plane waves faded out smoothly about a cutoff of 390 eV, with Gaussian smearing of 0.01 eV, and energies are taken to zero width. It was relaxed on 9×9×1 k-points, and its energy is on 15×15×1. The DFT code's search for lower electronic states ran on each final structure, and included magnetic ones. HSE06, PBEsol and LDA repeated it as single points on r²SCAN's structures, at 390, 390 and 390 eV. The structures were scaled by 1.000 for PBEsol and 0.994 for LDA, which brings the pure host to that functional's own volume. HSE06 took the coarser mesh, and its energies add r²SCAN's change from that to the finer one. TASK gave band edges alone. There is no spin–orbit coupling, and no vibration or temperature. Neighbours are listed out to 2.30 Å, or to 1.22 times the nearest one's distance if that is more.", "known_errors": "Against measured intrinsic, I2 and single Shockley faults in 20 semiconductors, the median error was 10% (6 mJ/m²) in r²SCAN, 11% in HSE06, 18% in PBEsol and 29% in LDA. r²SCAN missed by a factor of 1.7 to 4.6 in ZnO, where it was low, and in GaN, InN, BeO, ZnS and ZnSe, where it was high. Other stackings' energies weren't checked. Cells half as long again moved 14 faults' energies by 1.2 mJ/m² (0.5%) on average, and at most by 9 (2.5%). The effect of strain or of carriers hasn't been checked against measurements.", "fault_energy_mJ_per_m2": {"r2SCAN": 2.1, "HSE06": 1.8, "PBEsol": 2.7, "LDA": 2.7}, "agreement": "A method is within 2 of zero, so the sign is unsure. They span 0.9, or 39% of their mean size.", "band_edges": {"about": "These are one-electron levels of the repeated cell, with no exciton. Each shift is from the perfect crystal's edge, aligned by the atoms' potentials midway between faults, and a narrowing over the gap means that the bands overlap. r²SCAN looked for the edges at the crystal's valleys and along lines of the plane's zone, and the other functionals took its best k-points, which are in the cell's first two reciprocal vectors. A share is a level's within 10 Å of a fault's middle, where 44% of the atoms lie. A level that the fault binds weakly or repels depends on the faults' spacing, and on the field that their steps of potential leave between them. A shift away from the gap comes from the repetition, and a lone fault has none. Against 12 measured falls of an exciton's energy at stacking faults, HSE06's narrowing had a median error of 23% (0.03 eV). It was within 15% for six of seven faults in 4H-SiC and 78% too large for the (4,1) fault, and 31 to 52% too small in GaN, ZnO and GaAs. Other boundaries' levels weren't checked. Cells half as long again moved five narrowings by 0.02 eV (14%) on average, and more than doubled 3C-SiC's, which is polar.", "HSE06": {"perfect_gap_eV": 2.824, "narrowing_eV": 0.22, "last_filled_level": {"shift_eV": -0.008, "share_near_a_fault": 0.42, "k_in_the_plane": [0.0, 0.0]}, "first_empty_level": {"shift_eV": -0.228, "share_near_a_fault": 0.97, "k_in_the_plane": [0.5, 0.0]}}, "r2SCAN": {"perfect_gap_eV": 2.298, "narrowing_eV": 0.215, "last_filled_level": {"shift_eV": -0.008, "share_near_a_fault": 0.42, "k_in_the_plane": [0.0, 0.0]}, "first_empty_level": {"shift_eV": -0.222, "share_near_a_fault": 0.97, "k_in_the_plane": [0.5, 0.0]}}, "TASK": {"perfect_gap_eV": 2.618, "narrowing_eV": 0.224, "last_filled_level": {"shift_eV": -0.009, "share_near_a_fault": 0.41, "k_in_the_plane": [0.0, 0.0]}, "first_empty_level": {"shift_eV": -0.233, "share_near_a_fault": 0.96, "k_in_the_plane": [0.5, 0.0]}}, "agreement_on_the_narrowing": "The methods agree on the sign. They span 0.009, or 4% of their mean size."}, "rise_in_an_electron's_potential_energy_across_the_fault_towards_the_cation_face_eV": {"r2SCAN": -0.002, "HSE06": -0.002, "PBEsol": -0.002, "LDA": -0.002}, "at_the_fault_r2SCAN": {"energy_for_each_cell_of_the_plane_meV": 1.1, "area_of_that_cell_ang2": 8.54, "on_the_coarser_mesh_mJ_per_m2": 2.1, "expansion_along_the_normal_ang": 0.0, "layers_by_cubic_or_hexagonal_stacking": "hcchcchccchchcchcc", "nearest_inequivalent_atoms": [{"element": "C", "height_ang": -4.08, "stacking": "cubic", "neighbours_ang": "1 Si at 1.891, 3 Si at 1.915", "bader_charge_e": -2.85}, {"element": "Si", "height_ang": -3.46, "stacking": "cubic", "neighbours_ang": "1 C at 1.892, 3 C at 1.915", "bader_charge_e": 2.85}, {"element": "C", "height_ang": -1.57, "stacking": "cubic", "neighbours_ang": "1 Si at 1.892, 3 Si at 1.914", "bader_charge_e": -2.85}, {"element": "Si", "height_ang": -0.95, "stacking": "cubic", "neighbours_ang": "1 C at 1.891, 3 C at 1.914", "bader_charge_e": 2.85}, {"element": "C", "height_ang": 0.94, "stacking": "cubic", "neighbours_ang": "1 Si at 1.891, 3 Si at 1.916", "bader_charge_e": -2.85}, {"element": "Si", "height_ang": 1.56, "stacking": "hexagonal", "neighbours_ang": "1 C at 1.897, 3 C at 1.916", "bader_charge_e": 2.84}, {"element": "C", "height_ang": 3.46, "stacking": "hexagonal", "neighbours_ang": "1 Si at 1.897, 3 Si at 1.913", "bader_charge_e": -2.85}, {"element": "Si", "height_ang": 4.07, "stacking": "cubic", "neighbours_ang": "1 C at 1.891, 3 C at 1.913", "bader_charge_e": 2.86}]}, "perfect_crystal_r2SCAN": {"space_group": "P6_3mc (186)", "unstrained_cell_to_which_the_indices_refer": {"a_ang": 3.079, "b_ang": 3.079, "c_ang": 15.107, "alpha": 90.0, "beta": 90.0, "gamma": 120.0}, "bulk_modulus_at_fixed_shape_and_sites_GPa": 227, "unstrained_gap_eV": 2.4, "stress_xx_yy_zz_GPa_tension_positive": [11.4, 11.4, 0.0], "atoms": [{"element": "C", "neighbours_ang": "1 Si at 1.897, 3 Si at 1.914", "bader_charge_e": -2.85}, {"element": "Si", "neighbours_ang": "1 C at 1.891, 3 C at 1.914", "bader_charge_e": 2.86}, {"element": "C", "neighbours_ang": "1 Si at 1.891, 3 Si at 1.914", "bader_charge_e": -2.85}, {"element": "Si", "neighbours_ang": "1 C at 1.897, 3 C at 1.916", "bader_charge_e": 2.84}]}, "structure_r2SCAN": {"space_group": "R3m (160)", "cell_ang": [[3.14, 0.0, 0.0], [1.57, 2.719, 0.0], [-1.57, -0.906, 45.166]], "atoms_ang": ["Si 0.000 0.000 0.001", "C 0.000 0.000 1.898", "Si 1.570 0.906 2.511", "C 1.570 0.906 4.402", "Si 3.140 1.813 5.017", "C 3.140 1.813 6.908", "Si 0.000 0.000 7.529", "C 0.000 0.000 9.426", "Si 3.140 1.813 10.038", "C 3.140 1.813 11.930", "Si 1.570 0.906 12.545", "C 1.570 0.906 14.436", "Si 0.000 0.000 15.056", "C 0.000 0.000 16.953", "Si 1.570 0.906 17.566", "C 1.570 0.906 19.457", "Si 3.140 1.813 20.073", "C 3.140 1.813 21.965", "Si 0.000 0.000 22.579", "C 0.000 0.000 24.470", "Si 1.570 0.906 25.091", "C 1.570 0.906 26.988", "Si 0.000 0.000 27.600", "C 0.000 0.000 29.491", "Si 3.140 1.813 30.112", "C 3.140 1.813 32.009", "Si 0.000 0.000 32.622", "C 0.000 0.000 34.513", "Si 1.570 0.906 35.128", "C 1.570 0.906 37.019", "Si 3.140 1.813 37.639", "C 3.140 1.813 39.536", "Si 1.570 0.906 40.149", "C 1.570 0.906 42.040", "Si 0.000 0.000 42.655", "C 0.000 0.000 44.546"]}, "run_times": ["r²SCAN relaxation of the perfect crystal, in the DFT code (12 atoms): 18 s on 8 vCPUs (AMD EPYC).", "r²SCAN relaxation of a fault, with single points of it and of the perfect crystal, in the DFT code (36 atoms): 150 s on 16 vCPUs (Intel Xeon 6975P-C).", "HSE06 single points on r²SCAN's structures, in the DFT code (36 atoms): 310 s on 16 vCPUs (Intel Xeon 6975P-C).", "PBEsol search for the perfect crystal's volume, in the DFT code (12 atoms): 4 s on 8 vCPUs (AMD EPYC).", "PBEsol single points on r²SCAN's structures, in the DFT code (36 atoms): 129 s on 16 vCPUs (Intel Xeon).", "LDA search for the perfect crystal's volume, in the DFT code (12 atoms): 7 s on 8 vCPUs (AMD EPYC).", "LDA single points on r²SCAN's structures, in the DFT code (36 atoms): 85 s on 16 vCPUs (Intel Xeon 6975P-C).", "TASK single points on r²SCAN's structures, in the DFT code (36 atoms): 191 s on 16 vCPUs (AMD EPYC 9755)."]}